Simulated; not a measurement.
{"formula": "Ag2PSe5", "space_group": "P1", "property": "Bader charges", "method": {"name": "r²SCAN+rVV10, with Bader's analysis of the density", "program": "our DFT code", "known_error": "In our tests on over 100 crystals, our DFT code's and VASP's mean charges of an element differed by 0.01 e in the median, and by about 0.3 e at most, in perchlorates, where our DFT code's match a calculation with all the electrons."}, "notes": ["Sites are numbered by element in the order of the structure's list, and are given only where an element's atoms differ by 0.05 e or more.", "A Bader charge is not an oxidation state: in a salt it's usually smaller, and in an alloy it also counts how the atoms share the space.", "Our own script averages the atoms' charges, and gives any maximum of the density on a bond between two like atoms of a non-metal or metalloid to those atoms.", "Electrons between the atoms, as in an electride, count as an atom's unless the density has a maximum there."], "structure": {"cell": {"a": 5.298, "b": 5.4, "c": 6.885, "alpha": 88.09, "beta": 89.8, "gamma": 85.21}, "sites": [["Ag", "1a", 0, 0, 0], ["Ag", "1a", 0.0498, 0.242, 0.3818], ["P", "1a", 0.5378, 0.5417, 0.1084], ["Se", "1a", 0.0508, 0.8667, 0.6151], ["Se", "1a", 0.4815, 0.7295, 0.6545], ["Se", "1a", 0.4999, 0.957, 0.1059], ["Se", "1a", 0.524, 0.3927, 0.4408], ["Se", "1a", 0.9625, 0.4894, 0.0516]], "relaxed_in": "r²SCAN+rVV10", "starting_structure": "a calculated one from the Alexandria database"}, "values": {"mean_charges_e": {"Ag": 0.37, "P": 0.35, "Se": -0.22}, "charges_of_unlike_sites_e": {"Se1": -0.26, "Se2": 0.03, "Se3": -0.38, "Se4": -0.14, "Se5": -0.34}, "mean_basin_volumes_Å3": {"Ag": 20.9, "P": 18.4, "Se": 27.2}}, "ground_state": {"method": "r²SCAN+rVV10", "program": "our DFT code", "energy_above_hull_meV_per_atom": 114, "magnetic_order": "none"}, "run_times": {"this_property": ["Our DFT code, r²SCAN+rVV10 single point with Bader charges (8 atoms, 450 k-points): 33 s on 16 vCPUs (AMD EPYC)."]}}